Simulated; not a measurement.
{"formula": "MnBr2", "space_group": "P-3m1", "property": "relaxed structure and ground state", "method": {"name": "vdW-DF-cx", "program": "VASP 6.6.1", "in_general": "The crystal is relaxed with density functional theory in VASP, a plane-wave PAW code, using vdW-DF-cx, a nonlocal van der Waals functional, with spin. DFT starts from a learned potential's guess (PET-MAD or PET-OMat) where that lies near the starting structure, and from the starting structure too where the guess goes far. A few collinear magnetic orders are tried wherever a moment survives, and the relaxation keeps the starting symmetry unless such an order lowers it. All this is at 0 K, for perfectly ordered crystals, without zero-point energy, spin–orbit coupling or a Hubbard U. VASP gives the energies, forces and stresses, and our own optimiser moves the atoms and the cell, with the stress corrected for the finite cutoff.", "caveats": ["This functional's exchange is a GGA's, which makes a magnetic insulator's gap far too narrow, or closes it. In our test rev-vdW-DF2 gave NiCl₂ 1.0 eV, where HSE06 gave 4.2."]}, "notes": ["This functional's exchange is a GGA's, which makes a magnetic insulator's gap far too narrow, or closes it. In our test rev-vdW-DF2 gave NiCl₂ 1.0 eV, where HSE06 gave 4.2."], "caution": "Some of these results are doubtful; see the notes after them.", "values": {"volume_Å3_per_atom": 26.22, "density_g_per_cm3": 4.53, "formation_energy_eV_per_atom": -0.769, "band_gap_eV": 1.91, "least_direct_gap_eV": 1.94, "magnetic_order": "antiferromagnetic", "net_spin_moment_μB_per_formula_unit": 0.0, "largest_atomic_spin_moment_μB": 4.37}, "structure": {"cell": {"a": 3.806, "c": 6.269}, "sites": [["Mn", "1a", 0, 0, 0], ["Br", "2d", "1/3", "2/3", 0.242]], "relaxed_in": "vdW-DF-cx", "starting_structure": "a calculated one from the Materials Project", "before_relaxation": {"space_group": "P-3m1", "cell": {"a": 3.871, "c": 6.483}, "sites": [["Mn", "1a", 0, 0, 0], ["Br", "2d", "1/3", "2/3", 0.2321]]}}, "notes_on_the_results": {"notes": ["Relaxed MnBr₂: space group P-3m1, 3 atoms in the primitive cell, 26.22 Å³ per atom, 4.53 g/cm³", "Neighbours: Mn has 6 Br at 2.67 Å [MnBr₆ octahedron]. Br has 3 Mn at 2.67 Å. The shortest Mn–Mn distance is 3.81 Å.", "The strongest bonds, judged by their lengths, form layers, and the shortest contact between those is Br–Br at 3.91 Å.", "DFT ends in this structure both from the starting structure and from a learned potential's guess.", "Formation energy: −0.769 eV per atom, from antiferromagnetic fcc Mn (space group Fm-3m, not its usual form) and solid Br₂ (space group Cmce).", "Magnetism: antiferromagnetic, with no net moment. Spins are opposed in 2/3 of the Mn–Mn pairs at 3.81 Å. The spins form (110) layers 1.9 Å apart, two up and two down. The moments within atomic spheres, whose radii are about 0.4 of each atom's shortest bond and so grow with it, are Mn ±4.37, Br ±0.03 μB.", "This is the lowest state found from six collinear starts. On the structure relaxed from parallel spins, rougher runs with fewer k-points give the states these energies in meV per Mn, by the share of Mn–Mn pairs that are opposed: this order (2/3 at 3.82 Å, none at 6.28 Å and 1/3 at 6.62 Å), −17.1; 2/3 at 3.82 Å, all at 6.28 Å and 1/3 at 6.62 Å, −17.0; 2/3 at 3.82 Å, none at 6.28 Å and 2/3 at 6.62 Å, −15.7; 2/3 at 3.82 Å, all at 6.28 Å and 2/3 at 6.62 Å, −14.9; parallel, 0. With each relaxed and with the full k-points, this state lies 18.4 meV per Mn below parallel spins. The list leaves out further states, from −3.0 up.", "By our own fit to the orders' energies, the Mn–Mn pairs at 3.82 Å favour opposed spins, yet this order has 1/3 of them parallel. So a non-collinear order, which this search leaves out, is likely to be lower.", "This order shifts atoms by up to 0.03 Å, which is averaged out in the structure above.", "Band gap (vdW-DF-cx): 1.91 eV, indirect. The least direct gap is 1.94 eV. That is in the zone of the magnetic cell, which is 4 times as large as the crystal's primitive cell and folds its bands."]}, "run_times": {"this_calculation": ["VASP, vdW-DF-cx single point, 11 runs (spin-polarised, light settings): from 19 s (3 atoms, 72 k-points) to 97 s (12 atoms, 48 k-points) on 16 vCPUs, summing to 7.4 min.", "The learned potential PET-OMat, finite-difference Hessian to precondition DFT's relaxation, 6 runs: from 9 s (3 atoms) to 10 s (6 atoms) on 4 vCPUs (Intel Xeon), summing to 56 s.", "VASP, vdW-DF-cx relaxation, 6 runs (spin-polarised): from 64 s (3 atoms, 48 k-points, 4 steps) to 14 min (12 atoms, 72 k-points, 4 steps) on 16 vCPUs (AMD EPYC), summing to 29 min.", "VASP, vdW-DF-cx single point with band energies (12 atoms, 72 k-points, bands at 151 k-points, spin-polarised): 16 min on 16 vCPUs (AMD EPYC).", "Together these used 14 vCPU-hours."]}}